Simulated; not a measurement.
{"formula": "Sr3Ga10GeO20", "space_group": "C2/m", "property": "electric field gradients and quadrupole couplings", "method": {"name": "r²SCAN", "program": "dft", "known_error": "In our tests on 74 crystals, 83 quadrupole couplings of various elements lay typically 10% from the measured ones, and within 25% four times in five, though small ones can be far off."}, "notes": ["The gradients are for atoms at rest. Vzz is the tensor's principal value of largest size. A coupling is the size of eQVzz/h, for the isotope's tabulated quadrupole moment Q (Stone, IAEA, INDC(NDS)-0833, 2021). A site's number counts its element's sites in the structure's order.", "The remaining notes are on the crystal's structure and ground state.", "The gap in r²SCAN is typically 20 to 30% too narrow, by our tests."], "caution": "Some of these results are doubtful; see the notes after them.", "structure": {"cell": {"a": 15.546, "b": 11.638, "c": 5.071, "beta": 108.46}, "sites": [["Sr", "2a", 0, 0, 0], ["Sr", "4i", 0.2774, 0, 0.288], ["Ga", "4h", 0, 0.3678, 0.5], ["Ga", "8j", 0.1385, 0.2853, 0.1671], ["Ga", "8j", 0.1427, 0.1357, 0.6555], ["Ge", "2b", 0, 0.5, 0], ["O", "4i", 0.0933, 0, 0.4988], ["O", "4i", 0.4343, 0, 0.6203], ["O", "8j", 0.0723, 0.3854, 0.896], ["O", "8j", 0.0814, 0.2545, 0.431], ["O", "8j", 0.1412, 0.1411, 0.0166], ["O", "8j", 0.2405, 0.3648, 0.3469]], "relaxed_in": "r²SCAN", "starting_structure": "a guess, made by putting other elements into another crystal's structure, and relaxing or resizing it with learned potentials"}, "values": {"sites": {"Sr1": {"Vzz_1e21_V_per_m2": -11.8, "asymmetry": 0.47, "isotope": "87Sr", "quadrupole_coupling_size_MHz": 86.7, "highest_NQR_line_MHz": 14.2}, "Sr2": {"Vzz_1e21_V_per_m2": -5.41, "asymmetry": 0.13, "isotope": "87Sr", "quadrupole_coupling_size_MHz": 39.9, "highest_NQR_line_MHz": 6.64}, "Ga1": {"Vzz_1e21_V_per_m2": 0.61, "asymmetry": 0.51, "Vzz_axis": "at 51° to its shortest bond (to O)", "isotope": "69Ga", "quadrupole_coupling_size_MHz": 2.52, "highest_NQR_line_MHz": 1.31}, "Ga2": {"Vzz_1e21_V_per_m2": -4.6, "asymmetry": 0.75, "Vzz_axis": "at 17° to its shortest bond (to O)", "isotope": "69Ga", "quadrupole_coupling_size_MHz": 19.0, "highest_NQR_line_MHz": 10.4}, "Ga3": {"Vzz_1e21_V_per_m2": 1.32, "asymmetry": 0.86, "Vzz_axis": "towards a neighbouring O", "isotope": "69Ga", "quadrupole_coupling_size_MHz": 5.44, "highest_NQR_line_MHz": 3.03}, "Ge": {"Vzz_1e21_V_per_m2": -5.0, "asymmetry": 0.03, "isotope": "73Ge", "quadrupole_coupling_size_MHz": 23.7, "highest_NQR_line_MHz": 3.95}, "O1": {"Vzz_1e21_V_per_m2": 7.28, "asymmetry": 0.71, "isotope": "17O", "quadrupole_coupling_size_MHz": 4.5, "highest_NQR_line_MHz": 1.25}, "O2": {"Vzz_1e21_V_per_m2": 5.07, "asymmetry": 0.97, "isotope": "17O", "quadrupole_coupling_size_MHz": 3.14, "highest_NQR_line_MHz": 0.835}, "O3": {"Vzz_1e21_V_per_m2": -8.24, "asymmetry": 0.33, "isotope": "17O", "quadrupole_coupling_size_MHz": 5.1, "highest_NQR_line_MHz": 1.5}, "O4": {"Vzz_1e21_V_per_m2": -8.15, "asymmetry": 0.19, "isotope": "17O", "quadrupole_coupling_size_MHz": 5.05, "highest_NQR_line_MHz": 1.5}, "O5": {"Vzz_1e21_V_per_m2": 5.8, "asymmetry": 1.0, "isotope": "17O", "quadrupole_coupling_size_MHz": 3.59, "highest_NQR_line_MHz": 0.949}, "O6": {"Vzz_1e21_V_per_m2": 8.07, "asymmetry": 0.69, "isotope": "17O", "quadrupole_coupling_size_MHz": 4.99, "highest_NQR_line_MHz": 1.39}}}, "ground_state": {"method": "r²SCAN", "program": "dft", "energy_above_hull_meV_per_atom": 7, "magnetic_order": "none"}, "notes_on_the_results": {"notes": ["By Löwdin's projections, Ga1's p orbital along the axis of Vzz holds 0.43 electrons, and the two across it 0.42 each on average; Ga2's p orbital along the axis of Vzz holds 0.44 electrons, and the two across it 0.41 each on average; Ga3's p orbital along the axis of Vzz holds 0.43 electrons, and the two across it 0.43 each on average. These counts move charge from anions to cations, so they compare only between sites with like neighbours, and to about 0.03 electron. In our tests an imbalance of under 0.2 electron followed the gradient poorly.", "Where the asymmetry is near 1, Vzz's sign and axis say little."]}, "run_times": {"this_property": ["r²SCAN single point with electric field gradients (34 atoms, 96 k-points): 21 s on 16 vCPUs (AMD EPYC).", "r²SCAN single point (34 atoms, 96 k-points): 22 s on 16 vCPUs (AMD EPYC).", "Together these used 11 vCPU-minutes."]}}